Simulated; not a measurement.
{"formula": "NaAgTiBr6", "space_group": "P312", "property": "orbital make-up of the electronic states", "method": {"name": "r²SCAN+rVV10, with Löwdin's projections of the states", "program": "our DFT code", "known_error": "In our tests on 61 crystals, our DFT code and VASP agreed within 0.05 eV on a centre and 1 point on a share nine times in ten, but another choice of orbitals often changes a share by 10 to 60% of itself, and typically moves a centre by 0.1 eV, or by 0.3 for an early metal's d and 0.7 for a metal's p."}, "notes": ["Our DFT code projects the states on free atoms' orbitals, made orthogonal by Löwdin's method, and our own script averages over energy, so counts and shares are approximate.", "A shell's centre is the mean energy of the middle 80% of its filled states, over all its element's atoms, and its marks are the means around their 10% and 90% points. Its count includes its share of the bonds, so a formally empty shell has one too.", "Energies are from the valence-band top, and states are counted down to −12 eV, or −17 for Ti 3d and Br 4p. A shell may have gaps between its marks, so its centre is a mean and needn't be a level. Weight in a distant band can pull a mark far out, and the centre too.", "The shares of the highest filled and the lowest empty state are means over any states that are degenerate with them. Those within 0.3 eV can differ, since a flatter band nearby can outweigh that state.", "The rest of the states lies in shells that aren't named, such as most elements' outer s, or in no orbital, as between the atoms. Most metals' empty p shells aren't projected on, so their neighbours' counts and shares take in part of that weight.", "These states are calculated without spin–orbit coupling, which would split Br 4p.", "The remaining notes are on the crystal's structure and ground state.", "r²SCAN+rVV10 puts Cu's and Ag's filled d levels too high, so such a compound's gap is typically 1 to 2 eV too narrow, and can close."], "structure": {"cell": {"a": 6.876, "c": 6.208}, "sites": [["Na", "1a", 0, 0, 0], ["Ag", "1d", "1/3", "2/3", 0.5], ["Ti", "1f", "2/3", "1/3", 0.5], ["Br", "6l", 0.3718, 0.0327, 0.7368]], "relaxed_in": "r²SCAN+rVV10", "starting_structure": "a calculated one from the Alexandria database"}, "values": {"filled_shells": {"Ag 4d": {"electrons_per_atom": 9.9, "centre_eV": -2.16, "lower_mark_eV": -3.6, "upper_mark_eV": -0.4}, "Ti 3d": {"electrons_per_atom": 2.5, "centre_eV": -3.22, "lower_mark_eV": null, "upper_mark_eV": -1.5}, "Br 4p": {"electrons_per_atom": 5.4, "centre_eV": -2.49, "lower_mark_eV": -4.0, "upper_mark_eV": -0.8}}, "shares_within_0.3_eV_of_the_valence_band_top_percent": {"Br 4p": 60, "Ag 4d": 35, "Ti 3d": 3, "the rest": 1}, "shares_within_0.3_eV_of_the_conduction_band_bottom_percent": {"Ti 3d": 81, "Br 4p": 15, "Ag 4d": 1, "the rest": 3}, "shares_of_the_highest_filled_state_percent": {"Br 4p": 63, "Ag 4d": 33, "Ti 3d": 3, "the rest": 1}, "shares_of_the_lowest_empty_state_percent": {"Ti 3d": 86, "Br 4p": 10, "the rest": 4}}, "ground_state": {"method": "r²SCAN+rVV10", "program": "our DFT code", "energy_above_hull_meV_per_atom": 42, "magnetic_order": "none"}, "notes_on_the_results": {"notes": ["Part of Ti 3d lies far down, among the s bands, which pull its lower mark down to −7.0 eV, so that isn't given as a value."]}, "run_times": {"this_property": ["Our DFT code, r²SCAN+rVV10 single point with density of states (9 atoms, 5×5×5 k-mesh, 900-point k-mesh for the density of states): 19 s on 16 vCPUs (Intel Xeon)."]}}